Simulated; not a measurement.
{"formula": "Y3Au3Sb4", "space_group": "I-43d", "property": "quasiparticle band gap", "method": {"name": "G₀W₀ from r²SCAN, without phonons or spin–orbit coupling, but for the values that name the coupling", "program": "dft", "known_error": "In our tests on 16 compounds of silver, whose filled d levels lie near the valence top, G₀W₀ from r²SCAN was 0.2 eV narrower than the measured gap on average."}, "notes": ["For the gap with spin–orbit coupling, each band edge is moved as the coupling moves it in r²SCAN.", "The DFT code gives the quasiparticle levels, and our own scripts extrapolate them in plane waves and k-points and interpolate them onto a denser mesh of k-points.", "Coordinates of k are in the reciprocal axes of the conventional cell."], "caution": "Some of these results are doubtful; see the notes after them.", "structure": {"cell": {"a": 9.908}, "sites": [["Y", "12a", 0.375, 0, 0.25], ["Au", "12b", 0.875, 0, 0.25], ["Sb", "16c", 0.0867, 0.0867, 0.0867]], "relaxed_in": "r²SCAN", "starting_structure": "a measured one from the Crystallography Open Database"}, "values": {"band_gap_eV": 0.99, "gap_type": "indirect", "valence_top_at": "near k = (0.29, 0.29, 0)", "conduction_bottom_at": "Γ", "least_direct_gap_eV": 1.11, "least_direct_gap_at": "Γ", "numerical_error_eV": 0.06, "quasiparticle_weight_at_valence_top": 0.78, "quasiparticle_weight_at_conduction_bottom": 0.78, "gap_between_the_same_states_in_r²SCAN_eV": 0.79, "gap_between_the_same_states_with_bare_exchange_eV": 4.5, "band_gap_with_spin_orbit_eV": 0.9, "valence_top_with_spin_orbit_at": "near k = (0.28, 0.01, 0.01)", "least_direct_gap_with_spin_orbit_eV": 1.0}, "ground_state": {"method": "r²SCAN", "program": "dft", "energy_above_hull_meV_per_atom": 0, "band_gap_eV": 0.79, "band_gap_with_spin_orbit_eV": 0.72, "magnetic_order": "none"}, "notes_on_the_results": {"notes": ["Those differ slightly, which adds to the error of any difference between the runs, and can by itself fail a check.", "At their nearest, the two edges' k-points lie 0.26 Å⁻¹ apart.", "On 32 k-points, with the screening and the empty bands cut off at 100 eV, G₀W₀'s gap is an unconverged 1.02 eV. Extrapolating the mesh, from 16 and 32 points, changes that by +0.01 eV. Extrapolating the basis, by runs with harder PAW files and cutoffs of up to 260 eV on a coarser mesh, and by a remainder that is fitted to higher cutoffs in small cells, changes it by −0.04 eV. An edge lies between the mesh's points, where the correction is interpolated. The numerical error is about ±0.06 eV, mostly from the basis."]}, "run_times": {"this_property": ["G₀W₀@r²SCAN quasiparticle energies with their ground state, 2 runs (20 atoms, 1,254 bands, 100 eV screening cutoff): 88 s (16 k-points) and 3.2 min (32 k-points) on 16 vCPUs (AMD EPYC).", "G₀W₀@r²SCAN quasiparticle energies with their ground state (20 atoms, 1 k-point, 1,254 bands, 100 eV screening cutoff): 16 s on 4 vCPUs (AMD EPYC).", "G₀W₀@r²SCAN quasiparticle energies with their ground state (20 atoms, 1 k-point, 1,362 bands, 105 eV screening cutoff): 3.3 min on 4 vCPUs (AMD EPYC).", "G₀W₀@r²SCAN quasiparticle energies with their ground state (20 atoms, 1 k-point, 2,514 bands, 165 eV screening cutoff): 3.7 min on 16 vCPUs (AMD EPYC).", "G₀W₀@r²SCAN quasiparticle energies with their ground state (20 atoms, 1 k-point, 4,803 bands, 260 eV screening cutoff): 6.4 min on 60 vCPUs (Intel Xeon).", "r²SCAN single point with band energies, 2 runs (20 atoms, 4×4×4 k-mesh): 20 s (bands at 2 k-points) and 21 s (bands at 3 k-points) on 4 vCPUs (AMD EPYC).", "r²SCAN+SOC single point with band energies (20 atoms, 32 k-points, with a search for the band edges over many further k-points): 52 s on 16 vCPUs (AMD EPYC).", "Together these used 9.1 vCPU-hours."]}}